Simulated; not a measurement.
{"formula": "Na10EuSn12", "space_group": "I-43m", "property": "orbital make-up of the electronic states", "method": {"name": "r²SCAN, with Löwdin's projections of the states", "program": "our DFT code", "known_error": "In our tests on 61 crystals, our DFT code and VASP agreed within 0.05 eV on a centre and 1 point on a share nine times in ten, but another choice of orbitals often changes a share by 10 to 60% of itself, and typically moves a centre by 0.1 eV, or by 0.3 for an early metal's d and 0.7 for a metal's p."}, "notes": ["Our DFT code projects the states on free atoms' orbitals, made orthogonal by Löwdin's method, and our own script averages over energy, so counts and shares are approximate.", "A shell's centre is the mean energy of the middle 80% of its filled states, over all its element's atoms, and its marks are the means around their 10% and 90% points. Its count includes its share of the bonds, so a formally empty shell has one too.", "Energies are from the valence-band top, and states are counted down to −12 eV, or −17 for Eu 5d, Sn 5s and Sn 5p. A shell may have gaps between its marks, so its centre is a mean and needn't be a level. Weight in a distant band can pull a mark far out, and the centre too.", "The shares of the highest filled and the lowest empty state are means over any states that are degenerate with them. Those within 0.3 eV can differ, since a flatter band nearby can outweigh that state.", "The rest of the states lies in shells that aren't named, such as most elements' outer s, or in no orbital, as between the atoms. Most metals' empty p shells aren't projected on, so their neighbours' counts and shares take in part of that weight.", "The d shell of Eu is wide enough to take in part of the neighbours' states, so its weight in the filled states can be too high.", "These states are calculated without spin–orbit coupling, which would split Eu 4f and Sn 5p.", "The remaining notes are on the crystal's structure and ground state.", "r²SCAN puts Eu's filled 4f levels too high, which narrows the gap of a compound of divalent Eu or closes it, and its volume can be 5% too small.", "With spin–orbit coupling a gap in r²SCAN is usually too narrow, so it needn't be nearer the real one than the gap without.", "r²SCAN can choose the wrong magnetic order, or give one to a crystal that really has none."], "caution": "The crystal's structure or ground state is in some doubt; see the notes after the results.", "values": {"filled_shells": {"Eu 5d": {"electrons_per_atom": 1.8, "centre_eV": -3.09, "lower_mark_eV": -7.7, "upper_mark_eV": -0.7}, "Eu 4f": {"electrons_per_atom": 6.9, "centre_eV": -0.03, "lower_mark_eV": -0.1, "upper_mark_eV": 0.0}, "Sn 5s": {"electrons_per_atom": 1.5, "centre_eV": -6.76, "lower_mark_eV": -9.1, "upper_mark_eV": -3.0}, "Sn 5p": {"electrons_per_atom": 2.9, "centre_eV": -1.89, "lower_mark_eV": -5.8, "upper_mark_eV": -0.6}}, "shares_within_0.3_eV_of_the_valence_band_top_percent": {"Eu 4f": 94, "Sn 5p": 5, "Sn 5s": 1, "the rest": 1}, "shares_within_0.3_eV_of_the_conduction_band_bottom_percent": {"Sn 5p": 53, "Sn 5s": 16, "Eu 5d": 8, "Eu 4f": 4, "the rest": 20}, "shares_of_the_highest_filled_state_percent": {"Eu 4f": 86, "Sn 5p": 13, "Sn 5s": 1}, "shares_of_the_lowest_empty_state_percent": {"Sn 5p": 50, "Sn 5s": 18, "Eu 4f": 6, "Eu 5d": 6, "the rest": 20}}, "structure": {"cell": {"a": 11.233}, "sites": [["Na", "8c", 0.1942, 0.1942, 0.1942], ["Na", "12d", 0.25, 0.5, 0], ["Eu", "2a", 0, 0, 0], ["Sn", "24g", 0.0912, 0.0912, 0.7211]], "relaxed_in": "r²SCAN", "starting_structure": "a measured one from the Crystallography Open Database"}, "ground_state": {"method": "r²SCAN", "program": "our DFT code", "energy_above_hull_meV_per_atom": 0, "magnetic_order": "antiferromagnetic"}, "notes_on_the_results": {"notes": ["The remaining notes are on the crystal's structure and ground state.", "The spins lie 9.7 Å or more apart and hardly couple, so they would be paramagnetic at all but the lowest temperatures.", "The ground state's band edges weren't searched for again with spin–orbit coupling, so its gap with that may be too wide.", "At its size, the gap in r²SCAN is typically 20 to 40% too narrow, by our tests, and can be under half the real one."]}, "run_times": {"this_property": ["Our DFT code, r²SCAN single point with density of states (46 atoms, 3×3×3 k-mesh, 5×5×5 k-mesh for the density of states, spin-polarised): 4.5 min on 16 vCPUs (AMD EPYC)."]}}